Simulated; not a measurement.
{"material": "ZrO2 with Y on 3.12% of the cation sites and F on 1.56% of the anion sites, stress-free", "series": ["Fluorite oxides with 1 Y on cation sites and 1 F on anion sites, in a cell of 32 formula units, stress-free: the host changes", "ZrO2 with 1 X on cation sites and 1 F on anion sites, in a cell of 32 formula units, stress-free: the element X changes", "ZrO2 with 1 Y on cation sites and 1 X on anion sites, in a cell of 32 formula units, stress-free: the element X changes", "ZrO2 with n Y on cation sites and n F on anion sites, in a cell of 32 formula units, stress-free: the number n changes"], "method": "Plane-wave PAW DFT in our DFT code, with static nuclei, in a neutral periodic cell of 32 formula units, Zr31YO63F. Structures were searched with the learned potential PET-MAD, which also proposed the steps, and relaxed on r²SCAN+rVV10's forces at the k-point (¼, ¼, ¼). Values in r²SCAN, PBEsol and LDA are each relaxed again in that functional, on its own lattice, and HSE06's are single points on the r²SCAN+rVV10 structures. Energies, gaps and charges are taken on four k-points that include Γ, after a search for lower electronic states, which also tries spin in the main method, and in the others if the gap is narrow. A gap is between the last filled and the first empty level there, a defect's included. The smooth cutoff is centred at 570 eV, or 510 eV in HSE06. The cell's edges are free and its angles held, but for the monoclinic phase's own. The polar phase's long axis is a, its polar and spacer layers alternate along b, and its polar axis is c. Space groups are those of the pure oxides. Each phase was tested for a plateau by relaxing its atoms further, towards 0.001 eV/Å, and then its cell if they moved, and any fall of over 0.5 meV per formula unit was kept. The cations are in one fixed quasi-random arrangement. Coordinations are Hoppe's effective ones, with their weighted bond lengths. PET-MAD tried each compensating vacancy or guest anion on each site in turn, separately in each stress-free phase. The search for the tetragonal phase leans against forms in which Hf and Zr lose their eighth bond, and of two searches for a sevenfold phase, one that keeps it whole is preferred to one that half collapses. Two cells' levels are lined up by the mean electrostatic potential at their O atoms. There is no vibrational, surface or interface energy.", "known_errors": ["The checks against measurements give mean differences, for r²SCAN+rVV10 unless another method is named. Our marks were set beforehand. A value's is in brackets, and changes between compositions or stresses have to be within 50% of their size, with 80% going the right way.", "The polar phase's lattice constants, against measured ones of HfO2 with Ce, Y or Zr and of ZrO2: 0.6% off on 16 values (mark 1%). This met our marks.", "The HSE06 gap, against a film of Hf0.5Zr0.5O2: 6% too high on 1 value (mark 10%). This met our marks.", "The tetragonal phase's energy over the monoclinic's at 0 K, against the heats of that change in hot HfO2 and ZrO2: 28% too high on 2 values (mark 30%); the change is 98% off. This missed our marks.", "Whether the dopants with which one lab found a high remanent polarisation (Y, La, Sr, Ba, Nd, Sm and Er) favour polar over monoclinic HfO2, at 6.25%, more than those with a low one (Al, Ga, In, Mg, Co and Ni): 42 of 42 pairs go the right way. This met our marks. The order within either group wasn't tested.", "Which way HfO2's phases move with more Y, Sr, Ba, Mg or Ce, against experiment: 5 of 6 go the right way. This met our marks. The wrong one is Mg's.", "Other dopants weren't checked, nor the effects of vacancies or strain.", "VASP's r²SCAN+rVV10 differs by 6% on 23 energies (of 36 meV per formula unit on average).", "In undoped crystals, on 33 energies (of 47 meV per formula unit on average), the differences from the RPA are 6% for r²SCAN+rVV10, 33% for r²SCAN, 13% for PBEsol, 35% for LDA and 50% for HSE06.", "A doped cell's stress-free phases are searched twice, the second time harder. So a lower form may remain.", "Another quasi-random arrangement of the dopants changed 84 energies between phases by 24% on average, and 28 meV per formula unit at most."], "energy_over_the_polar_phase_meV_per_formula_unit": {"monoclinic (P2₁/c)": {"r²SCAN+rVV10": -30.7, "r²SCAN": -46.8, "PBEsol": -49.4, "LDA": -36.1, "HSE06": -59.7, "methods_agree_on_the_sign": "yes"}, "antipolar orthorhombic (Pbca)": {"r²SCAN+rVV10": -12.6, "r²SCAN": -8.7, "PBEsol": -10.0, "LDA": -12.0, "HSE06": -6.2, "methods_agree_on_the_sign": "yes"}, "tetragonal (P4₂/nmc)": {"r²SCAN+rVV10": 27.9, "r²SCAN": 31.7, "PBEsol": 27.2, "LDA": 10.9, "HSE06": 33.3, "methods_agree_on_the_sign": "yes"}}, "lowest_of_these": {"r²SCAN+rVV10": "monoclinic", "r²SCAN": "monoclinic", "PBEsol": "monoclinic", "LDA": "monoclinic", "HSE06": "monoclinic"}, "changes": {"from": "ZrO2, stress-free", "the monoclinic (P2₁/c) phase's energy over the polar phase's, in meV per formula unit": {"r²SCAN+rVV10": 3.5, "r²SCAN": 3.6, "PBEsol": 3.3, "LDA": 3.4, "HSE06": 3.0, "methods_agree_on_the_sign": "yes"}, "the antipolar orthorhombic (Pbca) phase's energy over the polar phase's, in meV per formula unit": {"r²SCAN+rVV10": 1.2, "r²SCAN": 1.3, "PBEsol": 1.2, "LDA": 1.2, "HSE06": 1.2, "methods_agree_on_the_sign": "too close to tell"}, "the tetragonal (P4₂/nmc) phase's energy over the polar phase's, in meV per formula unit": {"r²SCAN+rVV10": 1.1, "r²SCAN": 1.3, "PBEsol": 1.2, "LDA": 0.8, "HSE06": 1.6, "methods_agree_on_the_sign": "too close to tell"}, "the polar phase's gap, in eV": {"r²SCAN+rVV10": 0.01, "r²SCAN": 0.01, "PBEsol": 0.01, "LDA": 0.01, "HSE06": 0.01, "methods_agree_on_the_sign": "too close to tell"}, "the polar phase's last filled and first empty levels, in eV": {"HSE06": [-0.01, 0.0]}}, "phases": {"polar orthorhombic (Pca2₁)": {"search": "PET-MAD relaxed 91 starts, of which 91 kept this phase, and r²SCAN+rVV10 refined 7.", "r²SCAN+rVV10": {"a_b_c_A": [5.278, 5.07, 5.095], "volume_per_cation_site_A3": 34.09, "by_element": {"Y": {"coordination": 6.9, "bond_A": 2.25, "bader_charge_e": 2.26}, "Zr": {"coordination": 6.7, "bond_A": 2.147, "bader_charge_e": 2.69}, "O": {"coordination": 3.4, "bond_A": 2.147, "bader_charge_e": -1.35}, "F": {"coordination": 3.0, "bond_A": 2.218, "bader_charge_e": -0.82}}, "mean_anion_shifts_from_fluorite_A": {"tetragonal_along_a": 0.357, "polar_along_c": 0.286, "antipolar_along_c": 0.281}, "rms_shift_from_the_pure_phase_A": 0.05}, "r²SCAN": {"a_b_c_A": [5.294, 5.081, 5.11]}, "PBEsol": {"a_b_c_A": [5.264, 5.06, 5.083]}, "LDA": {"a_b_c_A": [5.22, 5.025, 5.043]}, "gap_eV": {"r²SCAN+rVV10": 4.41, "r²SCAN": 4.41, "PBEsol": 3.88, "LDA": 3.91, "HSE06": 5.53}, "lowest_sites_found": [{"what": "F", "bonded_sites": ["Y", "Zr", "Zr"], "nearest_dopant_A": 2.0}]}, "monoclinic (P2₁/c)": {"search": "PET-MAD relaxed 91 starts, of which 91 kept this phase, and r²SCAN+rVV10 refined 7.", "r²SCAN+rVV10": {"a_b_c_A": [5.306, 5.144, 5.233], "angles_deg": [90.0, 90.0, 99.1], "volume_per_cation_site_A3": 35.26, "by_element": {"Y": {"coordination": 6.9, "bond_A": 2.244, "bader_charge_e": 2.25}, "Zr": {"coordination": 6.7, "bond_A": 2.143, "bader_charge_e": 2.68}, "O": {"coordination": 3.4, "bond_A": 2.145, "bader_charge_e": -1.34}, "F": {"coordination": 2.9, "bond_A": 2.203, "bader_charge_e": -0.81}}}, "r²SCAN": {"a_b_c_A": [5.345, 5.168, 5.226], "angles_deg": [90.0, 90.0, 99.4]}, "PBEsol": {"a_b_c_A": [5.307, 5.141, 5.215], "angles_deg": [90.0, 90.0, 99.6]}, "LDA": {"a_b_c_A": [5.251, 5.098, 5.185], "angles_deg": [90.0, 90.0, 99.4]}, "gap_eV": {"r²SCAN+rVV10": 4.17, "r²SCAN": 4.2, "PBEsol": 3.63, "LDA": 3.64, "HSE06": 5.25}, "last_filled_and_first_empty_levels'_shifts_from_the_polar_phase_eV": {"HSE06": [0.0, -0.28]}, "lowest_sites_found": [{"what": "F", "bonded_sites": ["Y", "Zr", "Zr"], "nearest_dopant_A": 2.0}]}, "antipolar orthorhombic (Pbca)": {"search": "PET-MAD relaxed 91 starts, of which 91 kept this phase, and r²SCAN+rVV10 refined 12.", "r²SCAN+rVV10": {"a_b_c_A": [5.267, 5.042, 5.096], "volume_per_cation_site_A3": 33.83, "by_element": {"Y": {"coordination": 7.0, "bond_A": 2.251, "bader_charge_e": 2.26}, "Zr": {"coordination": 6.8, "bond_A": 2.15, "bader_charge_e": 2.69}, "O": {"coordination": 3.4, "bond_A": 2.149, "bader_charge_e": -1.35}, "F": {"coordination": 3.0, "bond_A": 2.226, "bader_charge_e": -0.82}}}, "r²SCAN": {"a_b_c_A": [5.276, 5.054, 5.111]}, "PBEsol": {"a_b_c_A": [5.255, 5.031, 5.084]}, "LDA": {"a_b_c_A": [5.217, 4.996, 5.043]}, "gap_eV": {"r²SCAN+rVV10": 4.35, "r²SCAN": 4.33, "PBEsol": 3.8, "LDA": 3.83, "HSE06": 5.46}, "last_filled_and_first_empty_levels'_shifts_from_the_polar_phase_eV": {"HSE06": [-0.12, -0.18]}, "lowest_sites_found": [{"what": "F", "bonded_sites": ["Y", "Zr", "Zr"], "nearest_dopant_A": 2.0}]}, "tetragonal (P4₂/nmc)": {"search": "PET-MAD relaxed 91 starts, of which 91 kept this phase, and r²SCAN+rVV10 refined 7.", "r²SCAN+rVV10": {"a_b_c_A": [5.208, 5.092, 5.092], "volume_per_cation_site_A3": 33.75, "by_element": {"Y": {"coordination": 7.5, "bond_A": 2.278, "bader_charge_e": 2.27}, "Zr": {"coordination": 6.6, "bond_A": 2.155, "bader_charge_e": 2.7}, "O": {"coordination": 3.3, "bond_A": 2.157, "bader_charge_e": -1.35}, "F": {"coordination": 3.4, "bond_A": 2.274, "bader_charge_e": -0.83}}, "rms_shift_from_the_pure_phase_A": 0.05, "share_of_Hf_and_Zr_with_eight_bonds_of_those_that_vacancies_allow": 1}, "r²SCAN": {"a_b_c_A": [5.234, 5.103, 5.103]}, "PBEsol": {"a_b_c_A": [5.186, 5.079, 5.079]}, "LDA": {"a_b_c_A": [5.118, 5.041, 5.04]}, "gap_eV": {"r²SCAN+rVV10": 4.58, "r²SCAN": 4.59, "PBEsol": 4.0, "LDA": 3.95, "HSE06": 5.69}, "last_filled_and_first_empty_levels'_shifts_from_the_polar_phase_eV": {"HSE06": [-0.17, -0.01]}, "lowest_sites_found": [{"what": "F", "bonded_sites": ["Y", "Zr", "Zr", "Zr"], "nearest_dopant_A": 2.1}]}, "non-polar orthorhombic (Pbcn)": {"search": "PET-MAD relaxed 91 starts, of which 90 kept this phase, and r²SCAN+rVV10 refined 11.", "not_found": "In r²SCAN+rVV10 it relaxed to a structure nearer to the tetragonal phase. It ended 0.05 Å rms from the pure tetragonal phase, with 0 atoms over 0.7 Å from its sites, and 2% of the way to the polar phase. That end lies at +27.9 meV per formula unit from the polar phase."}}, "r²SCAN+rVV10_structure_of_the_polar_phase": {"cell_A": [[10.556, 0.0, 0.0], [0.0, 10.14, 0.0], [0.0, 0.0, 10.19]], "fractional_positions": {"Y": "0.0167 0.0148 0.0047", "Zr": "0.0158 0.0085 0.5000; 0.9850 0.2436 0.2514; 0.9854 0.2411 0.7500; 0.0148 0.5092 0.0004; 0.0169 0.5070 0.4974; 0.9849 0.7420 0.2515; 0.9872 0.7345 0.7399; 0.2351 0.0093 0.2521; 0.2346 0.0085 0.7504; 0.2659 0.2415 0.9989; 0.2652 0.2412 0.5005; 0.2351 0.5097 0.2486; 0.2348 0.5071 0.7511; 0.2662 0.7429 0.9995; 0.2671 0.7424 0.5001; 0.5160 0.0087 0.0001; 0.5162 0.0091 0.4996; 0.4842 0.2423 0.2499; 0.4849 0.2402 0.7495; 0.5129 0.5066 0.0006; 0.5152 0.5083 0.5003; 0.4840 0.7428 0.2505; 0.4845 0.7418 0.7498; 0.7358 0.0108 0.2487; 0.7353 0.0090 0.7489; 0.7649 0.2425 0.0003; 0.7655 0.2413 0.5005; 0.7346 0.5081 0.2516; 0.7340 0.5070 0.7503; 0.7572 0.7361 0.0025; 0.7643 0.7421 0.5005", "O": "0.1375 0.1496 0.1303; 0.1159 0.1447 0.3772; 0.1337 0.1423 0.6245; 0.1237 0.1531 0.8717; 0.0657 0.4133 0.1819; 0.1839 0.4093 0.4293; 0.0667 0.4100 0.6795; 0.1850 0.4136 0.9334; 0.1342 0.6463 0.1245; 0.1169 0.6443 0.3754; 0.1344 0.6431 0.6240; 0.1125 0.6443 0.8738; 0.0706 0.9090 0.1938; 0.1863 0.9120 0.4362; 0.0650 0.9087 0.6832; 0.1874 0.9060 0.9256; 0.3850 0.1067 0.1253; 0.3667 0.1072 0.3762; 0.3847 0.1062 0.6253; 0.3681 0.1044 0.8756; 0.3183 0.3428 0.1799; 0.4335 0.3406 0.4310; 0.3160 0.3396 0.6813; 0.4335 0.3400 0.9289; 0.3848 0.6070 0.1260; 0.3661 0.6067 0.3755; 0.3843 0.6056 0.6258; 0.3646 0.6068 0.8755; 0.3188 0.8420 0.1797; 0.4342 0.8412 0.4295; 0.3180 0.8399 0.6800; 0.4377 0.8392 0.9309; 0.6328 0.1451 0.1252; 0.6164 0.1442 0.3752; 0.6343 0.1439 0.6251; 0.6154 0.1425 0.8753; 0.5665 0.4101 0.1804; 0.6835 0.4098 0.4306; 0.5662 0.4091 0.6804; 0.6830 0.4107 0.9306; 0.6332 0.6435 0.1269; 0.6153 0.6447 0.3767; 0.6347 0.6433 0.6269; 0.6132 0.6422 0.8769; 0.5696 0.9088 0.1792; 0.6846 0.9099 0.4296; 0.5677 0.9091 0.6791; 0.6895 0.9088 0.9300; 0.8784 0.1150 0.1314; 0.8665 0.1059 0.3776; 0.8845 0.1058 0.6254; 0.8625 0.1107 0.8727; 0.8175 0.3457 0.1795; 0.9328 0.3407 0.4304; 0.8165 0.3405 0.6798; 0.9339 0.3420 0.9300; 0.8831 0.6093 0.1237; 0.8655 0.6070 0.3748; 0.8843 0.6034 0.6226; 0.8638 0.6103 0.8738; 0.8213 0.8454 0.1726; 0.9338 0.8384 0.4335; 0.8181 0.8387 0.6829", "F": "0.9343 0.8319 0.9265"}}, "run_times": ["one phase's search with PET-MAD, and its r²SCAN+rVV10 relaxations in our DFT code, 10 runs (96 atoms): 368 to 1,831 s each on 8 vCPUs (AMD EPYC, Intel Xeon).", "tighter r²SCAN+rVV10 relaxations of the phases in our DFT code, 4 runs (96 atoms): 60 to 141 s each on 8 vCPUs (Intel Xeon).", "r²SCAN+rVV10 single points in our DFT code, with a search for lower electronic states and Bader charges (96 atoms): 671 s on 16 vCPUs (AMD EPYC).", "the phases, bands and saddle relaxed again in r²SCAN, in our DFT code, with steps from PET-MAD (96 atoms): 1,567 s on 8 vCPUs (AMD EPYC).", "tighter r²SCAN relaxations of the phases in our DFT code (96 atoms): 240 s on 8 vCPUs (AMD EPYC).", "r²SCAN single points in our DFT code, with a search for lower electronic states (96 atoms): 589 s on 16 vCPUs (AMD EPYC 9755).", "the phases, bands and saddle relaxed again in PBEsol, in our DFT code, with steps from PET-MAD (96 atoms): 796 s on 8 vCPUs (AMD EPYC).", "tighter PBEsol relaxations of the phases in our DFT code (96 atoms): 357 s on 8 vCPUs (Intel Xeon).", "PBEsol single points in our DFT code, with a search for lower electronic states (96 atoms): 138 s on 16 vCPUs (Intel Xeon).", "the phases, bands and saddle relaxed again in LDA, in our DFT code, with steps from PET-MAD (96 atoms): 2,944 s on 8 vCPUs (Intel Xeon).", "tighter LDA relaxations of the phases in our DFT code (96 atoms): 234 s on 8 vCPUs (Intel Xeon).", "LDA single points in our DFT code, with a search for lower electronic states (96 atoms): 99 s on 16 vCPUs (AMD EPYC 9755).", "HSE06 single points in our DFT code, with a search for lower electronic states (96 atoms): 1,542 s on 16 vCPUs (AMD EPYC)."]}